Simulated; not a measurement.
{"material": "amorphous SiO₂/largely crystalline HfO₂ with an oxide layer of Hg", "family": "dipole layers between amorphous silica and largely crystalline hafnia", "design": {"dopant": "Hg", "codopant": null, "share": 50}, "added_cations_1e14_per_cm2": {"Hg": 7.26}, "method": "Learned potentials made this structure. NEP89 quenched the two films, and PET-MAD relaxed them, and then, with every mass set to 25 u, melted the middle of the stack at 5000 K, held it at 3200 K for 4.5 ps, cooled it to 1400 K in 9 ps and then to 100 K, and relaxed it. r²SCAN at 500 eV (PAW, Γ point, dipole correction) then relaxed it for up to 12 steps, towards 0.12 eV/Å. Atoms tagged 0 stayed where the potentials put them, and those tagged 2 moved as one body. The undoped stacks' and crystalline oxides' values were calculated beforehand in the DFT code, with the same PAW files. A threshold shift is the vacuum step of a blank, which is the same stack with a layer of HfO₂, less this stack's.", "check_against_measurements": "This method missed its check: for six elements, differences between mean shifts were 0.32 V off, where 0.25 was allowed and predicting no change gives 0.44. That supports a large change's direction, and not its size. The other quantities are unchecked. No measured shift was compared for Hg.", "limits": "There is no silicon channel, gate metal or fixed charge, and the layer was put at the interface by hand. The potentials have no explicit long-range electrostatics. PET-MAD's energies favour large dipoles more than r²SCAN's do, so it probably exaggerates differences between layers. The slab's free faces can set its gap. The melt's height is fixed by an assumed volume for each oxide, which the added thickness mostly repeats.", "note": "This is one small glass. Its step scatters from glass to glass by 0.6 to 1.2 V, depending on the layer, so only the mean of many is a prediction. A state's shares are as the DFT code divides it among the atoms, and another division would give other shares.", "zero_of_the_shifts": "The blank only adds HfO₂ to HfO₂, which should shift nothing, yet its vacuum step lies 0.26 ± 0.05 V from that of the stack with no layer, for an unknown cause. So the zero of these shifts is unsure by about that much, and those from the blank were mostly more negative than the measured ones.", "r2SCAN": {"vacuum_step_hafnia_less_silica_eV": -1.259, "slab_gap_eV": 2.638, "highest_filled_state_shares": {"Si": 0.0, "O": 0.95, "Hf": 0.05, "Hg": 0.0}, "lowest_empty_state_shares": {"Si": 0.03, "O": 0.51, "Hf": 0.02, "Hg": 0.44}, "threshold_shift_V": -0.607, "largest_force_left_eV_per_angstrom": 0.04, "dopants": {"Hg": {"effective_coordination_number": 2.21, "oxygen_bond_angstrom": 2.04, "share_of_its_oxygens_on_Si": 0.79, "share_of_its_oxygens_on_Hf": 0.21}}, "Si_O_Si_bridges": 41, "oxygens_on_one_Si": 14, "O_O_bonds": 0}, "structure_from_the_learned_potentials": {"cell_angstrom": [10.5, 10.5, 29.0], "elements": "Si O O O O Si O Si O O O O O O O O Si O O O O Si Si O Si Si Si Si O O O O O O O O O Si O O O Si Si O O O Si O Si Si Si Si O O Si O O O O O O O Si Si O O Si Si O Si O O O O O O O Hf O O O O O O Hf Hf Hf Hf Hf Hf Hf O O Hf Hf Hf Hf Hf Hf Hf Hf Hf Hf O O O O O Hf O O O Hf O O Hf O O O O O O O O O O O O O Hf O O Hf O O O O O Hf O O O O O O Hg Hg Hg O Hg O O O O Hg Hg O Hg O Hg", "tags": "0000011001100101111111111000100010000001101111100111010010010100111111102211121211121211122221211111122122122111212211122212221222112222111221121111111111111111", "positions_angstrom": [[9.438, 1.567, 7.267], [3.667, 6.087, 7.426], [10.252, 8.343, 5.646], [7.912, 2.169, 7.42], [0.241, 3.894, 8.548], [9.83, 9.174, 11.848], [5.279, 3.923, 13.287], [0.986, 3.529, 7.174], [6.335, 0.138, 7.181], [7.291, 4.825, 10.216], [5.193, 10.301, 10.361], [3.45, 8.221, 8.949], [4.907, 9.695, 5.289], [8.603, 2.882, 16.318], [9.073, 8.654, 8.146], [7.005, 2.144, 14.243], [2.235, 9.671, 13.086], [5.974, 1.977, 11.742], [1.488, 5.852, 9.893], [5.816, 6.335, 14.443], [9.622, 0.132, 11.124], [6.531, 6.254, 10.305], [6.489, 2.945, 12.924], [0.755, 9.119, 12.648], [0.058, 5.204, 9.534], [6.342, 1.71, 7.536], [2.511, 9.424, 8.359], [1.383, 8.343, 5.85], [8.668, 8.798, 12.9], [2.467, 2.821, 7.297], [5.47, 8.047, 7.23], [5.261, 2.635, 6.72], [8.773, 2.488, 10.475], [9.355, 0.16, 6.486], [1.267, 4.969, 6.5], [10.402, 2.577, 6.411], [9.43, 6.233, 8.886], [3.481, 10.419, 5.701], [10.253, 1.352, 8.661], [1.997, 10.342, 9.569], [5.34, 6.277, 9.23], [2.72, 5.62, 6.18], [4.692, 5.21, 14.071], [9.837, 4.756, 10.95], [5.975, 1.938, 9.1], [2.658, 0.341, 12.054], [3.408, 4.383, 16.861], [7.583, 8.795, 5.901], [6.082, 9.27, 6.366], [5.217, 1.394, 10.414], [2.348, 1.037, 10.636], [9.0, 7.677, 9.398], [2.229, 6.995, 5.416], [0.994, 1.93, 10.797], [9.071, 9.065, 6.557], [2.196, 9.582, 5.131], [8.62, 0.398, 15.447], [1.453, 8.596, 7.456], [3.56, 4.339, 5.513], [7.492, 7.524, 9.958], [3.37, 10.364, 7.341], [9.955, 8.132, 10.611], [4.518, 7.212, 8.238], [3.714, 2.834, 6.2], [9.69, 2.37, 13.993], [5.614, 8.428, 16.436], [8.462, 1.935, 14.964], [8.428, 3.967, 11.024], [2.245, 3.294, 16.698], [10.012, 1.463, 10.268], [3.654, 1.932, 10.316], [3.457, 1.497, 5.27], [0.228, 9.832, 21.843], [3.732, 2.058, 22.051], [0.168, 1.0, 18.066], [8.958, 5.975, 20.027], [3.752, 1.132, 18.228], [7.231, 0.586, 23.431], [1.938, 0.689, 19.896], [7.227, 9.832, 21.844], [0.16, 6.205, 18.168], [5.312, 6.036, 19.698], [2.073, 3.415, 20.017], [5.479, 6.993, 23.862], [7.162, 4.898, 19.753], [3.73, 0.585, 23.43], [8.923, 2.249, 18.5], [7.267, 10.141, 19.772], [1.895, 7.444, 18.408], [1.979, 8.424, 22.327], [8.98, 3.177, 22.347], [8.978, 4.551, 23.816], [1.981, 1.736, 23.867], [8.996, 7.403, 18.576], [5.48, 8.423, 22.327], [0.215, 10.09, 19.689], [1.796, 2.155, 18.369], [5.532, 2.144, 18.69], [5.676, 7.654, 18.391], [3.682, 4.867, 19.75], [3.674, 10.09, 19.706], [7.229, 5.843, 23.441], [3.729, 5.843, 23.441], [7.408, 8.799, 18.257], [8.979, 6.992, 23.862], [5.478, 9.797, 23.794], [5.812, 6.617, 11.715], [1.977, 4.551, 23.816], [5.48, 3.175, 22.348], [1.919, 8.704, 20.149], [8.938, 3.449, 20.214], [2.162, 10.34, 14.575], [0.229, 5.842, 23.44], [3.11, 5.739, 17.752], [3.727, 4.583, 21.862], [0.23, 0.586, 23.43], [8.986, 0.754, 19.945], [5.467, 0.696, 20.09], [0.162, 8.7, 18.218], [0.228, 4.584, 21.86], [5.479, 4.551, 23.815], [7.23, 4.585, 21.861], [2.055, 7.796, 16.312], [0.23, 2.061, 22.051], [8.982, 9.796, 23.795], [1.978, 6.992, 23.86], [3.735, 8.49, 18.386], [3.73, 7.306, 22.045], [0.228, 7.306, 22.043], [8.98, 8.422, 22.327], [0.094, 3.479, 18.311], [7.176, 3.499, 18.364], [1.981, 3.175, 22.347], [8.98, 1.735, 23.869], [7.229, 7.306, 22.044], [7.231, 2.061, 22.052], [8.76, 6.957, 15.971], [7.151, 1.005, 18.161], [0.213, 4.861, 19.74], [5.482, 1.735, 23.869], [1.98, 9.798, 23.795], [1.992, 6.009, 19.986], [8.992, 8.686, 20.211], [3.725, 9.831, 21.842], [5.606, 8.708, 20.137], [0.21, 7.498, 15.631], [7.087, 9.708, 15.902], [5.127, 8.605, 11.424], [3.358, 8.518, 13.084], [2.445, 5.748, 11.626], [5.431, 3.47, 20.272], [7.787, 3.84, 12.499], [4.264, 4.684, 15.559], [7.261, 6.282, 18.182], [8.645, 4.921, 16.115], [7.319, 7.42, 13.568], [4.337, 3.727, 18.056], [3.925, 8.168, 15.167], [3.305, 5.699, 13.404], [0.739, 1.219, 14.429]]}, "structure_after_r2SCAN": {"cell_angstrom": [10.5, 10.5, 29.0], "elements": "Si O O O O Si O Si O O O O O O O O Si O O O O Si Si O Si Si Si Si O O O O O O O O O Si O O O Si Si O O O Si O Si Si Si Si O O Si O O O O O O O Si Si O O Si Si O Si O O O O O O O Hf O O O O O O Hf Hf Hf Hf Hf Hf Hf O O Hf Hf Hf Hf Hf Hf Hf Hf Hf Hf O O O O O Hf O O O Hf O O Hf O O O O O O O O O O O O O Hf O O Hf O O O O O Hf O O O O O O Hg Hg Hg O Hg O O O O Hg Hg O Hg O Hg", "tags": "0000011001100101111111111000100010000001101111100111010010010100111111102211121211121211122221211111122122122111212211122212221222112222111221121111111111111111", "positions_angstrom": [[9.438, 1.567, 7.267], [3.667, 6.087, 7.426], [10.252, 8.343, 5.646], [7.912, 2.169, 7.42], [0.241, 3.894, 8.548], [9.743, 9.203, 11.842], [5.182, 3.928, 13.323], [0.986, 3.529, 7.174], [6.335, 0.138, 7.181], [7.251, 4.836, 10.238], [5.059, 10.333, 10.441], [3.45, 8.221, 8.949], [4.907, 9.695, 5.289], [8.344, 2.852, 16.379], [9.073, 8.654, 8.146], [6.864, 2.127, 14.242], [2.137, 9.724, 13.083], [5.895, 2.035, 11.72], [1.464, 5.846, 9.931], [5.9, 6.229, 14.52], [9.548, 0.144, 11.091], [6.511, 6.27, 10.319], [6.4, 2.966, 12.932], [0.646, 9.182, 12.669], [0.04, 5.193, 9.552], [6.342, 1.71, 7.536], [2.511, 9.424, 8.359], [1.383, 8.343, 5.85], [8.521, 8.844, 12.823], [2.467, 2.821, 7.297], [5.47, 8.047, 7.23], [5.261, 2.635, 6.72], [8.728, 2.498, 10.462], [9.355, 0.16, 6.486], [1.267, 4.969, 6.5], [10.402, 2.577, 6.411], [9.43, 6.233, 8.886], [3.481, 10.419, 5.701], [10.253, 1.352, 8.661], [1.982, 10.345, 9.564], [5.31, 6.286, 9.258], [2.72, 5.62, 6.18], [4.673, 5.235, 14.13], [9.796, 4.75, 10.96], [5.946, 1.906, 9.097], [2.578, 0.393, 12.062], [3.234, 4.48, 16.896], [7.583, 8.795, 5.901], [6.082, 9.27, 6.366], [5.147, 1.424, 10.409], [2.298, 1.056, 10.628], [8.991, 7.675, 9.395], [2.229, 6.995, 5.416], [0.941, 1.946, 10.793], [9.071, 9.065, 6.557], [2.196, 9.582, 5.131], [8.396, 0.351, 15.49], [1.453, 8.596, 7.456], [3.56, 4.339, 5.513], [7.473, 7.522, 9.929], [3.37, 10.364, 7.341], [9.918, 8.138, 10.626], [4.518, 7.212, 8.238], [3.714, 2.834, 6.2], [9.54, 2.34, 14.121], [5.37, 8.408, 16.454], [8.276, 1.894, 15.03], [8.38, 3.965, 11.04], [2.058, 3.399, 16.746], [9.969, 1.474, 10.26], [3.591, 1.968, 10.29], [3.457, 1.497, 5.27], [-0.001, 9.953, 21.894], [3.504, 2.179, 22.103], [-0.048, 1.086, 18.102], [8.744, 6.078, 20.092], [3.521, 1.232, 18.283], [7.002, 0.706, 23.483], [1.704, 0.807, 19.948], [6.998, 9.952, 21.896], [-0.063, 6.297, 18.221], [5.092, 6.132, 19.754], [1.846, 3.53, 20.057], [5.25, 7.113, 23.914], [6.949, 4.987, 19.8], [3.502, 0.705, 23.482], [8.698, 2.329, 18.558], [7.034, 10.229, 19.817], [1.684, 7.548, 18.451], [1.75, 8.544, 22.379], [8.751, 3.297, 22.399], [8.749, 4.671, 23.868], [1.752, 1.856, 23.918], [8.771, 7.494, 18.653], [5.251, 8.543, 22.379], [-0.008, 10.188, 19.732], [1.566, 2.257, 18.415], [5.308, 2.231, 18.743], [5.437, 7.726, 18.449], [3.469, 4.959, 19.799], [3.442, 10.2, 19.758], [7.0, 5.963, 23.493], [3.5, 5.964, 23.493], [7.167, 8.877, 18.298], [8.75, 7.112, 23.914], [5.249, 9.918, 23.846], [5.816, 6.656, 11.74], [1.748, 4.671, 23.868], [5.252, 3.295, 22.4], [1.698, 8.82, 20.192], [8.711, 3.558, 20.259], [2.083, 10.376, 14.58], [0.0, 5.962, 23.492], [2.92, 5.84, 17.781], [3.498, 4.703, 21.914], [0.001, 0.706, 23.482], [8.76, 0.85, 19.99], [5.235, 0.797, 20.146], [-0.059, 8.787, 18.264], [-0.001, 4.704, 21.912], [5.25, 4.671, 23.867], [7.001, 4.705, 21.913], [1.845, 7.859, 16.344], [0.001, 2.182, 22.103], [8.753, 9.916, 23.847], [1.749, 7.112, 23.912], [3.514, 8.606, 18.426], [3.501, 7.427, 22.097], [-0.0, 7.426, 22.095], [8.751, 8.542, 22.379], [-0.138, 3.572, 18.354], [6.963, 3.591, 18.41], [1.752, 3.295, 22.399], [8.752, 1.855, 23.921], [7.0, 7.426, 22.096], [7.002, 2.181, 22.104], [8.571, 6.903, 15.905], [6.918, 1.082, 18.216], [-0.001, 4.959, 19.786], [5.253, 1.856, 23.921], [1.752, 9.918, 23.847], [1.786, 6.121, 20.016], [8.762, 8.796, 20.258], [3.496, 9.952, 21.894], [5.377, 8.805, 20.181], [0.022, 7.424, 15.717], [6.84, 9.689, 15.928], [5.174, 8.617, 11.425], [3.253, 8.567, 13.069], [2.453, 5.834, 11.654], [5.209, 3.57, 20.319], [7.725, 3.833, 12.514], [4.119, 4.752, 15.595], [7.054, 6.366, 18.233], [8.39, 4.893, 16.15], [7.295, 7.432, 13.636], [4.149, 3.832, 18.101], [3.714, 8.175, 15.146], [3.356, 5.839, 13.416], [0.611, 1.205, 14.511]]}, "run_times": ["melt and quench of 2 cells with the learned potential PET-MAD, 64 runs (160 atoms): 2,447 to 7,797 s each on 4 vCPUs (AMD EPYC, Intel Xeon).", "r²SCAN relaxation, 121 runs (160 atoms): 114 to 1,939 s each on 16 vCPUs (AMD EPYC, Intel Xeon).", "HSE06 single point, 3 runs (160 atoms): 553 to 1,151 s each on 16 vCPUs (AMD EPYC, Intel Xeon)."]}